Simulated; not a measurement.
{"film": "amorphous In–Zn oxide (In:Zn = 1:3)", "defect": "a doubly ionised oxygen vacancy", "series": "Oxygen vacancies in whole cells of amorphous In–Ga–Zn oxides, from film to film", "method": "Plane-wave PAW DFT in our DFT code, at the one k-point (¼, ¼, ¼) and at the film's own fixed lattice. r²SCAN found the structures, with the middle of a smooth cutoff at 330 eV in the searches and then at 540 eV. HSE06, DD-PBE0 and HISS are single points at those structures, at 510 eV. DD-PBE0 has 1/ε∞ = 0.252 of exact exchange, by the film's calculated ε∞, and HISS is a double range-separated hybrid. An even number of electrons was relaxed without spin, and then tested for a lower magnetic state in r²SCAN, but not in the hybrids. \"HSE06, relaxed\" has each structure converged again in HSE06. The search alone was at the k-point (½, ½, ½). A site is named by the metals about its O in the perfect film. A vacancy's site is the O's place that is left over when all O are matched to those by the least movement. The vacancy was relaxed at every O, and again with each near O halfway into it. Further starts came from a learned potential, which relaxed nine hard shakes at every O, and annealed the 16 lowest sites for 16 ps at up to 900 K. The neutral vacancy was relaxed at every O and about the lowest ionised forms, with metals drawn together, but had no anneal of its own, which may raise the level. A neutral form counts only if it keeps its electrons, though one that gives them to the conduction band may lie lower. A minimum or a hop wasn't kept if its atoms that move over 0.5 Å (16 or more, for a neutral form) form a chain across the cell, and so join their own images. A glass can relax for good when it's disturbed. So at low or limiting minima the defect was undone and the film relaxed, and any gain of over 0.05 eV was added back there, and at each minimum that is nearer to that film than to the first. That test can miss a gain, so a low site may still owe some of its depth to one. It can also find a gain that a form hadn't taken, which puts that form too high. A vacancy's O was put back in its own place and in other holes, 24 of them for the lowest sites. A minimum's chain across the cell was counted from the first film. But once the search had ended, up to two refused minima of charge +2 were tested further, if they lay over 0.05 eV under the lowest and had no chain as counted from a film that had relaxed for good. Each was kept if it stayed that low after more tests for a gain, and also after allowing for its change against plain vacancies in a cell four times as large. A gain that those tests found was also added back at any kept minimum that is nearer to its film than to every earlier one. The table's energies are r²SCAN single points at 540 eV on the search's structures. An O's lowest minimum may also be one that the search for hops came upon, and the low sites were searched hardest. The cell's lowest were relaxed again at 540 eV. A linear fit of ours, of the hybrids' energies to interatomic distances, then picked any further minima of charge +2 that a hybrid might put under the lowest, and up to three of those were converged too. One was passed over if it lay in another relaxed film, or if its own or a neighbour's undoing showed a gain in r²SCAN, or by that fit one of over half its depth in a hybrid. No value is the fit's. A formation energy has the Fermi level at the same method's conduction edge, with the atoms at rest, counts O from ½O₂ and H from ½H₂, and has Kumagai and Oba's correction for a charge's images, as the mean over the cell's converged structures at that charge. The level is the Fermi level at which the lowest forms that were found at the two charges tie, wherever they lie in the cell. It's counted from that edge, so one in the gap is negative. Lengths, charges and harmonic wavenumbers are r²SCAN's. In, Ga and Zn count as bonded to O within 2.65, 2.35 and 2.5 Å, and to H within 2.45, 2.2 and 2.25. A bond to O is broken or made if it passes that by 0.15 Å on both sides.", "film's_making": "The film is modelled by 7 cubic, periodic and stoichiometric cells of 153 atoms, with no surface and no hydrogen of their own. A learned potential cooled each from a melt, at 30 K/ps from 1,900 to 700 K, at no pressure. Most compositions were cooled more slowly, but those like this one then tend to crystallise. 3 more of this film's cells were dropped for beginning to crystallise. r²SCAN relaxed the cells to zero pressure, though a cube keeps a shear stress of about 1 GPa, and aged them: it put a vacancy (neutral, and +2) or a proton at each O, or a hydride beside each metal atom, relaxed, undid that and relaxed again, and kept any form that was over 0.04 eV lower with no O–O or metal–metal bond. A wider search can still find lower ones. A sputtered or ALD film isn't made so, and its structure may differ.", "known_errors": "In six cells of different compositions, r²SCAN's search for the ionised vacancy went on with more starts at every O, about 65% more hops and a longer anneal at 1,000 K, which lowered the lowest site in two, by 0.05 and 0.15 eV (2 and 10% of the long-range barrier). None of those cells was of lowered density. A minimum that is nearer to several relaxed films than to the first takes the greatest of their gains, which may be too much. At the search's own sites every method takes r²SCAN's gain, which the lowest has in about a third of the cells. Some of a site's depth in a hybrid may be a gain of the film's that r²SCAN lacks. The remaining tests were of defects at single sites in such films. Forms in five compositions were relaxed again in cells eight times as large, in r²SCAN at the lower cutoff and with no new search. Some bare vacancies then gave their electrons to the band, and fell by 0.4 to 1.5 eV (30% of r²SCAN's gap or more), so the small cell can hold forms that a film wouldn't. They were all three neutral ones whose filled level lay within 0.3 eV of the conduction edge, three of 13 from there to 0.7, and seven of nine at +1 within 0.6, but none of 13 deeper forms. With electrons kept at the defect, 39 levels moved by 0.05 eV (root mean square; 4% of that gap), and 81 formation energies by 0.06, but 20 others, in which more than five atoms move over 0.5 Å, by 0.18 (15%). At the same structures, 16 r²SCAN levels differed in VASP by 0.04 eV, and 40 formation energies by 0.07 (root mean squares; 3 and 5% of the gap). From each method's conduction edge, 29 levels lay on average 0.57 eV higher in r²SCAN than in the RPA with G₀W₀'s edge, and 0.40 higher in HSE06 (19 and 14% of G₀W₀'s gap). DD-PBE0's and HISS's differed from the RPA's by 2 and 5% of it (root mean squares), though their gaps are 17% wider.", "lab_check": "We found no measured thermodynamic level or formation energy of this defect in an amorphous film, so those and their trends with composition are unchecked. In crystalline ZnO, each method makes the vacancy deep, with no stable +1 charge, as is observed. Its filled level's depth there was 32% (1.0 eV) less than its absorption peak's energy in HSE06, which misses our bar of 0.8 eV, and 9 to 11% less in DD-PBE0 and HISS. With no bar set, 53 neutral vacancies' filled levels in amorphous InGaZnO₄ were compared with the mean optical depths of states in two sorts of transistor, which were put down to vacancies only by comparison with DFT. On average HSE06's were 17 and 31% too shallow, DD-PBE0's 36 and 13% too deep, and HISS's within 15%. HSE06's gap of amorphous InGaZnO₄ is 21% under measured ones, and DD-PBE0's and HISS's are 8 to 9% over.", "cell": {"name": "cell 2", "atoms": "In18 Zn54 O81", "side_Å": 12.27, "film's_density_g/cm³": 6.03, "defects_per_cm³": "5e+20"}, "table_in_r²SCAN": {"columns": "the O that was taken out and its metals; after a plain relaxation, the O whose place is vacant, the furthest move of an atom in Å and the energy; and the energy of the lowest minimum that was found with the first O's place vacant. Energies are in eV, over the table's lowest.", "rows": ["72 In2Zn2 74 2.9 1.47 2.32", "73 InZn4 73 1.0 1.30 0.75", "74 InZn3 74 0.9 1.47 1.02", "75 InZn3 75 0.5 2.34 2.09", "76 Zn4 76 1.2 1.41 1.41", "77 In3Zn 77 0.6 1.02 1.02", "78 InZn3 78 1.1 1.09 0.77", "79 In2Zn2 79 1.1 2.68 2.21", "80 InZn4 80 1.2 1.89 1.81", "81 InZn2 81 0.8 2.20 2.20", "82 InZn3 133 2.8 0.35 2.01", "83 InZn3 83 1.2 1.21 0.47", "84 In2Zn 84 0.9 1.63 1.59", "85 InZn3 85 0.6 1.74 1.46", "86 Zn4 86 1.3 0.76 0.76", "87 Zn4 87 1.6 2.21 2.21", "88 InZn3 88 0.6 1.69 0.92", "89 InZn3 89 0.8 1.54 1.50", "90 In3Zn 90 1.5 1.05 0.61", "91 Zn4 91 0.5 1.70 1.11", "92 In2Zn 133 2.4 0.35 none", "93 In2Zn2 93 1.1 2.11 2.11", "94 InZn4 94 0.7 1.91 1.91", "95 InZn3 121 1.9 1.09 1.77", "96 In2Zn 96 0.7 1.03 1.03", "97 Zn4 97 0.4 1.98 1.98", "98 InZn3 98 0.7 1.99 1.85", "99 In2Zn2 99 0.8 1.95 1.84", "100 InZn4 100 1.0 0.62 0.46", "101 In2Zn2 101 0.3 1.96 1.61", "102 InZn3 102 0.5 1.24 0.96", "103 Zn4 103 0.5 2.69 2.06", "104 In2Zn2 104 0.6 2.40 2.36", "105 Zn4 105 0.8 2.11 2.11", "106 InZn3 106 1.3 1.26 1.26", "107 In2Zn3 107 1.2 1.30 1.30", "108 Zn4 108 1.1 0.99 0.80", "109 In2Zn2 146 3.0 0.94 0.58", "110 InZn3 110 1.2 1.48 1.48", "111 In2Zn2 111 0.7 1.36 1.36", "112 InZn3 112 0.8 1.75 1.47", "113 In2Zn2 113 1.0 1.42 1.27", "114 In2Zn2 114 1.4 1.05 0.83", "115 InZn3 115 1.4 0.90 0.67", "116 InZn3 116 1.0 0.79 0.76", "117 Zn4 117 0.7 2.06 1.81", "118 InZn3 118 0.6 1.13 1.01", "119 InZn4 119 0.6 1.89 1.89", "120 In2Zn2 120 0.6 1.64 1.48", "121 InZn4 121 0.5 1.25 0.66", "122 In2Zn2 122 1.2 1.86 1.86", "123 In3Zn 123 1.1 1.96 1.96", "124 In2Zn2 124 0.7 2.32 2.32", "125 In2Zn2 125 1.0 2.37 2.06", "126 In3Zn 126 0.5 1.51 1.40", "127 In2Zn2 127 0.8 1.59 1.59", "128 InZn3 128 0.6 2.42 2.41", "129 Zn4 129 1.2 1.17 1.17", "130 InZn3 130 1.1 1.97 1.97", "131 InZn3 131 0.5 1.97 1.97", "132 In2Zn2 100 2.7 0.53 1.38", "133 InZn4 133 0.7 0.35 0.24", "134 InZn3 134 1.2 1.32 1.14", "135 InZn3 135 1.3 0.61 0.15", "136 InZn2 136 0.6 1.57 1.24", "137 InZn3 137 0.6 1.58 1.14", "138 Zn4 138 0.6 1.34 1.34", "139 Zn4 139 0.6 0.71 0.63", "140 Zn4 140 1.0 1.58 1.49", "141 InZn3 141 0.7 3.22 3.22", "142 InZn3 135 1.5 0.61 0.37", "143 InZn3 143 0.8 2.01 1.57", "144 InZn3 146 2.5 0.94 2.07", "145 In3Zn 145 0.6 1.83 1.83", "146 In2Zn2 146 0.5 0.94 0.00", "147 InZn3 147 1.6 2.18 2.18", "148 Zn4 148 1.4 1.88 1.88", "149 InZn3 149 0.7 2.10 1.81", "150 Zn4 150 0.4 1.88 1.72", "151 InZn3 151 0.5 1.69 1.41", "152 In2Zn3 152 1.2 1.92 1.89"], "after_a_plain_relaxation": {"mean_eV": 1.55, "standard_deviation_eV": 0.59, "mean_by_metals_eV": {"In2Zn": "1.00 at 3 sites", "InZn4": "1.32 at 7 sites", "In3Zn": "1.47 at 5 sites", "InZn3": "1.52 at 30 sites", "Zn4": "1.63 at 15 sites", "In2Zn2": "1.68 at 17 sites"}}}, "cell's_gap_eV": {"r²SCAN": 0.87, "HSE06": 1.97, "DD-PBE0": 2.68, "HISS": 2.86, "HSE06, relaxed": 2.02}, "lowest_at_charge_+2": [{"site": "O 146 (In2Zn2)", "its_metals_in_the_perfect_film_(and_how_many_O_each_has)": "Zn at 2.08 Å (5 O), Zn at 2.09 Å (5 O), In at 2.10 Å (5 O), In at 2.12 Å (5 O)", "film's_change": {"furthest_move": "O by 1.44 Å", "move_over_0.5_Å": "4 O, 4 Zn and 1 In", "bonds_broken": "6 Zn–O", "bonds_made": "2 In–O and 4 Zn–O"}, "atoms_within_3.5_Å_xyz": "In -1.96 -0.74 -0.53; O -1.51 1.31 -1.22; Zn 1.94 0.29 1.39; O 1.73 1.91 0.26; Zn 0.90 -1.30 -2.08; O 0.99 -1.21 2.13; In -0.22 2.72 -0.20; O -1.04 -1.33 -2.29; O -0.83 2.14 1.76; O -1.91 -1.82 1.21; O 1.23 -2.60 -0.55; O 1.10 0.64 -2.69; Zn -0.90 0.58 -3.03; Zn -0.84 -1.50 2.83; Zn 2.11 2.00 -1.76", "formation_energy_eV": {"r²SCAN": 1.47, "HSE06": 1.61, "DD-PBE0": 2.24, "HISS": 2.46, "HSE06, relaxed": 1.63}}, {"site": "O 135 (InZn3)", "its_metals_in_the_perfect_film_(and_how_many_O_each_has)": "Zn at 1.93 Å (4 O), Zn at 1.94 Å (4 O), Zn at 2.05 Å (5 O), In at 2.16 Å (6 O)", "film's_change": {"furthest_move": "Zn by 2.15 Å", "move_over_0.5_Å": "8 Zn and 9 O", "bonds_broken": "2 In–O and 13 Zn–O", "bonds_made": "2 In–O and 14 Zn–O"}, "atoms_within_3.5_Å_xyz": "O 0.63 -1.31 0.42; Zn 0.47 0.21 1.74; Zn 2.04 -0.20 -0.42; O 1.38 1.52 0.50; In -1.17 -1.94 -0.44; Zn 0.32 2.22 -0.84; O -0.16 1.12 -2.34; O -0.88 1.40 2.44; O -2.59 -0.69 -1.30; O -1.72 2.43 -0.53; Zn -2.10 1.13 -1.96; Zn 0.41 -0.59 -3.12; O -0.26 -2.18 -2.37; O -2.02 -1.96 1.71; O 2.31 -0.31 -2.33; Zn 1.49 -2.45 1.76; O 1.88 -0.71 2.75", "formation_energy_eV": {"r²SCAN": 1.62, "HSE06": 1.57, "DD-PBE0": 2.2, "HISS": 2.1, "HSE06, relaxed": 1.61}, "notes": ["Here or in a minimum beside it the film itself has relaxed for good, for which 0.05 eV, from the search, was added to every method's energy."]}], "lowest_at_charge_0,_from_201_starts": [{"site": "O 80 (InZn4)", "trapped_electrons": {"of_the_highest_filled_level": "In with 3 O has 26% (and gains 0.87 e), Zn with 3 O has 9% (and gains 0.20 e)", "closest_of_those_metals": "In–Zn at 2.81 Å, against 3.29 in the perfect film"}, "film's_change": {"furthest_move": "Zn by 0.48 Å", "bonds_broken": "1 In–O", "bonds_made": "1 Zn–O"}, "atoms_within_3.5_Å_xyz": "In -0.50 -1.01 1.38; Zn -1.76 0.33 -0.75; Zn 0.05 2.06 0.78; Zn 2.48 -0.41 0.37; Zn 0.59 -0.19 -2.56; O 1.77 1.95 -0.04; O -1.92 2.06 0.12; O 2.29 -0.46 -1.60; O -1.14 0.69 -2.54; O 1.93 -2.56 0.19; O 2.41 0.53 2.17; O -0.34 1.95 2.68; O -3.18 -1.04 -0.70; O 0.36 -2.21 -2.62; O -2.33 -0.54 2.48", "formation_energy_eV": {"r²SCAN": 2.95, "HSE06": 2.67, "DD-PBE0": 2.69, "HISS": 3.07, "HSE06, relaxed": 2.67}}, {"site": "O 94 (InZn4)", "trapped_electrons": {"of_the_highest_filled_level": "In with 4 O has 15% (and gains 0.64 e), Zn with 3 O has 13% (and gains 0.34 e), Zn with 3 O has 7% (and gains 0.18 e)", "closest_of_those_metals": "In–Zn at 2.74 Å, against 3.40 in the perfect film"}, "film's_change": {"furthest_move": "In by 0.34 Å"}, "atoms_within_3.5_Å_xyz": "Zn -1.10 1.22 0.37; In -0.80 -0.91 -1.32; Zn -0.20 -1.34 1.46; Zn 1.38 0.96 1.82; O 1.37 -1.32 -1.72; Zn 2.11 0.48 -1.41; O -0.49 1.43 2.19; O 2.24 1.78 0.11; O 1.47 -0.90 2.41; Zn 2.14 -2.06 -0.02; O 0.59 -2.94 0.77; O -1.99 -1.31 2.10; O 0.94 1.76 -2.48; O -1.38 2.90 -0.61; O -3.10 1.06 0.90; O -2.99 -1.17 -1.26; O -1.10 -0.16 -3.29; Zn -3.30 -0.89 0.63", "formation_energy_eV": {"r²SCAN": 3.1, "HSE06": 2.87, "DD-PBE0": 2.89, "HISS": 3.28, "HSE06, relaxed": 2.87}}], "level_(+2/0)_from_the_conduction_edge_eV": {"r²SCAN": 0.74, "HSE06": 0.55, "DD-PBE0": 0.25, "HISS": 0.48, "HSE06, relaxed": 0.53}, "methods_agree_on_its_sign": true, "notes": ["The defect was undone at 78 minima of charge +2, and gains of up to 0.17 eV were added back at 26 of all 573."], "run_times": ["rough r²SCAN relaxations of a search, in our DFT code, 105 runs (152 atoms): 86 to 2,025 s each on 4 vCPUs (AMD EPYC, Intel Xeon).", "relaxations with a learned potential, and not DFT, 2 runs (152 atoms): 44 to 54 s each on one shared H100.", "anneals by molecular dynamics, and relaxations with a learned potential, and not DFT, 2 runs (152 atoms): 316 to 365 s each on one shared H100.", "r²SCAN single points at the search's sites, with the search for lower states, in our DFT code, 6 runs (152 atoms): 2,003 to 11,514 s each on 8 vCPUs (AMD EPYC, Intel Xeon).", "r²SCAN relaxation and single point, in our DFT code, 9 runs (152 atoms): 147 to 614 s each on 8 vCPUs (AMD EPYC, Intel Xeon).", "single points in HSE06, DD-PBE0, HISS, with the search for lower states, in our DFT code, 22 runs (152 atoms): 34 to 92 s each on one H100.", "HSE06 relaxation and single point, in our DFT code, 9 runs (152 atoms): 19 to 26 s each on one H100.", "r²SCAN relaxation and single point, in our DFT code (153 atoms): 11 s on one H200.", "single points in HSE06, DD-PBE0, HISS, with the search for lower states, in our DFT code (153 atoms): 33 s on one H200.", "HSE06 relaxation and single point, in our DFT code (153 atoms): 19 s on one H200.", "rough r²SCAN relaxations of a search, in our DFT code (153 atoms): 42 s on 8 vCPUs (AMD EPYC).", "single points in r²SCAN, HSE06, DD-PBE0, HISS, with the search for lower states, in our DFT code (153 atoms): 89 s on one H200.", "single points in HSE06, with the search for lower states, in our DFT code (153 atoms): 28 s on one H200.", "the whole cell's rough r²SCAN force constants, by finite differences, in our DFT code, 2 runs (152 atoms): 4,682 to 12,953 s each on 4 vCPUs (AMD EPYC, Intel Xeon).", "the whole cell's rough r²SCAN force constants, by finite differences, in our DFT code, 18 runs (152 atoms): 106 to 159 s each on one H100.", "r²SCAN saddle search and single point, in our DFT code, 13 runs (152 atoms): 158 to 651 s each on 8 vCPUs (AMD EPYC, Intel Xeon).", "HSE06 saddle search and single point, in our DFT code, 13 runs (152 atoms): 24 to 36 s each on one H100.", "the molecule O₂ in each method, in our DFT code (2 atoms): 72 s on one H200."]}